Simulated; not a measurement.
{"formula": "AgF2", "space_group": "Cmce", "property": "Bader charges", "method": {"name": "r²SCAN+rVV10, with Bader's analysis of the density", "program": "our DFT code", "known_error": "In our tests on over 100 crystals, our DFT code's and VASP's mean charges of an element differed by 0.01 e in the median, and by about 0.3 e at most, in perchlorates, where our DFT code's match a calculation with all the electrons."}, "notes": ["A Bader charge is not an oxidation state: in a salt it's usually smaller, and in an alloy it also counts how the atoms share the space.", "Our own script averages the atoms' charges, and gives any maximum of the density on a bond between two like atoms of a non-metal or metalloid to those atoms.", "The remaining notes are on the crystal's structure and ground state.", "Without a U, the gap in r²SCAN+rVV10 of a compound with moments on an open d shell can be several times too narrow.", "r²SCAN+rVV10 can choose the wrong magnetic order, or give one to a crystal that really has none."], "values": {"mean_charges_e": {"Ag": 1.29, "F": -0.64}, "mean_basin_volumes_Å3": {"Ag": 15.2, "F": 12.8}}, "structure": {"cell": {"a": 5.626, "b": 5.624, "c": 5.147}, "sites": [["Ag", "4a", 0, 0, 0], ["F", "8e", 0.25, 0.1529, 0.25]], "relaxed_in": "r²SCAN+rVV10", "starting_structure": "a calculated one from the Alexandria database"}, "ground_state": {"method": "r²SCAN+rVV10", "program": "our DFT code", "energy_above_hull_meV_per_atom": 0, "magnetic_order": "antiferromagnetic"}, "notes_on_the_results": {"notes": ["The remaining notes are on the crystal's structure and ground state.", "The crystal's relaxation began in space group Pbcn with 12 atoms in the primitive cell, and ended within 0.03 Å of the higher symmetry of space group Cmce."]}, "run_times": {"this_property": ["Our DFT code, r²SCAN+rVV10 single point with Bader charges (12 atoms, 240 k-points, spin-polarised): 24 s on 16 vCPUs (AMD EPYC)."]}}